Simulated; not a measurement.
{"material": "amorphous Co₆₁B₃₄Fe₅", "nominal_atomic_percent": {"B": 34.0, "Co": 61.0, "Fe": 5.0}, "how_its_cells_were_made": "The learned potential PET-OMat-S 1.0 cooled 4 melts of about 100 atoms (starting temperature 2300 to 2600 K) at 64 to 71 K/ps, with its pressure corrected to DFT's, to 45% of their starting temperature, and then to 300 K in a few ps. VASP, in r²SCAN at one k-point, with collinear spin from a ferromagnetic start, then relaxed each glass's atoms and volume at 0 K. So fast a quench leaves more disorder than a real glass has, and the composition may really crystallise or unmix.", "cell": "Number 4 of 4. One cell's values scatter about the glass's.", "atoms_in_the_cell": {"B": 34, "Co": 62, "Fe": 5}, "structure": {"method": "A learned potential's quench, relaxed in r²SCAN by VASP.", "cubic_cell_side_angstrom": 9.659, "positions_angstrom": {"B": [[3.84, 0.52, 1.61], [1.26, 3.22, 4.11], [0.56, 0.17, 5.98], [7.65, 0.6, 7.99], [8.23, 7.44, 7.73], [6.77, 4.49, 7.57], [9.62, 7.16, 2.13], [7.21, 8.97, 0.65], [7.46, 4.51, 3.16], [6.76, 2.01, 5.35], [5.79, 6.32, 5.35], [6.47, 2.36, 1.24], [5.09, 9.27, 5.3], [5.0, 2.1, 8.54], [2.25, 6.02, 2.18], [6.51, 6.4, 2.43], [4.32, 4.04, 2.38], [7.77, 8.52, 4.34], [2.21, 0.35, 2.55], [3.32, 8.47, 7.61], [1.36, 3.12, 7.39], [3.13, 4.35, 7.33], [8.35, 3.46, 8.97], [9.42, 4.66, 0.24], [9.61, 5.92, 5.79], [0.71, 0.3, 9.32], [2.83, 6.27, 0.25], [4.36, 3.63, 4.32], [2.35, 6.54, 5.37], [8.3, 2.81, 5.8], [3.95, 1.67, 7.16], [5.25, 1.07, 2.53], [5.04, 8.45, 7.44], [9.29, 7.86, 3.64]], "Co": [[9.17, 7.89, 5.66], [4.36, 7.54, 9.23], [6.09, 4.58, 1.46], [4.97, 3.49, 7.11], [9.35, 9.1, 7.81], [0.81, 6.26, 3.97], [6.33, 3.48, 9.23], [3.04, 2.76, 8.61], [1.82, 0.9, 7.68], [9.09, 4.35, 4.67], [8.23, 3.24, 1.42], [8.83, 7.78, 0.12], [2.68, 4.6, 3.65], [0.52, 9.11, 1.68], [3.97, 9.48, 3.61], [2.87, 8.21, 1.56], [3.98, 5.18, 5.66], [7.75, 8.09, 2.35], [3.36, 6.91, 3.65], [6.64, 8.13, 5.99], [2.87, 2.83, 5.86], [9.27, 0.23, 3.88], [4.12, 7.59, 5.8], [7.69, 6.38, 4.17], [3.34, 2.26, 2.98], [6.76, 8.47, 8.41], [5.38, 5.26, 3.67], [1.56, 4.8, 5.97], [6.3, 0.94, 9.47], [2.64, 4.12, 1.19], [5.65, 7.72, 3.76], [1.61, 4.74, 8.65], [0.49, 2.28, 5.72], [4.35, 6.2, 1.67], [4.3, 4.91, 9.19], [6.44, 6.89, 0.49], [0.92, 6.23, 0.74], [7.32, 0.81, 2.1], [7.88, 5.57, 8.88], [5.51, 6.19, 7.42], [7.2, 2.52, 7.36], [0.32, 6.54, 7.72], [4.51, 2.43, 0.94], [9.31, 1.82, 7.88], [4.8, 1.81, 5.01], [6.51, 0.39, 4.18], [3.37, 0.2, 6.03], [8.18, 0.66, 5.98], [6.02, 2.84, 3.17], [5.74, 0.68, 6.99], [4.02, 0.27, 9.0], [0.69, 1.95, 2.32], [2.92, 6.39, 7.61], [8.68, 0.9, 0.3], [2.21, 1.11, 0.66], [1.89, 1.1, 4.38], [8.33, 5.72, 1.7], [5.35, 8.82, 1.56], [0.65, 2.81, 9.66], [9.17, 4.14, 7.2], [0.55, 4.32, 2.41], [1.69, 8.2, 6.54]], "Fe": [[6.61, 4.14, 5.36], [7.71, 5.97, 6.49], [1.78, 8.18, 9.05], [8.33, 2.41, 3.73], [1.7, 8.49, 4.15]]}}, "density": {"method": "The volume that VASP's r²SCAN gave after the learned potential's quench.", "known_error": "Against 31 measured amorphous metals it was 3% high on average, and its root-mean-square error in a change was 9%.", "g_per_cm3": 7.92}}